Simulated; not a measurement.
{"formula": "SnSe3", "space_group": "P2_1/m", "property": "lattice thermal conductivity", "of": {"temperature_K": 300}, "method": {"name": "the phonons' Boltzmann equation with three-phonon, four-phonon and isotope scattering but none by electrons, and wave-like tunnelling between branches, on forces from r²SCAN+rVV10", "program": "The DFT code, phono3py 4.13 and FourPhonon 1.3, with our own scripts for the force constants", "known_error": "In our test on six metals, against the lattice's part in published calculations that have the electrons' scattering, three came within 15% and three were about 2 to 4 times too high, and four carbides and nitrides that we checked for their high values were 4 to 9 times too high."}, "notes": ["The conductivity is a mean over directions, for the perfect lattice as it is at 0 K, whether or not that survives to this temperature.", "The force constants were fitted to the forces in 178 randomly displaced supercells, without the long-range forces of Born charges, which need a gap.", "Across weak bonds the value is the least sure: in three layered crystals, other random supercells moved it by 11 to 24%, and the ratio of the best direction to the worst by up to 37%.", "The strongest bonds set the cubic forces' share, which says little of a loosely held atom.", "The carriers' medians are weighted by the heat that each mode carries, and that of the free path needn't be the product of the other two. These medians follow whichever modes still carry the heat, so more scattering can raise them.", "Branches are counted from the lowest at each wavevector.", "The phonons' mesh has 1,309 wavevectors, and a listed mode's share of the heat is that of all its equivalent wavevectors together. The modes nearest Γ also stand for the longer waves that the mesh misses, so their shares, and those of the lowest frequencies, depend on the mesh.", "Tunnelling between branches is in the conductivity, and is left out of the shares of the heat and of the medians.", "An element's sites are numbered in the order in which the structure lists them.", "The heat capacity and the diffusivity too are the vibrations' alone.", "The supercells' electrons are smeared by 0.2 eV, which weakens any anomaly that comes from the Fermi surface.", "Wavevectors q are in the reciprocal axes of the conventional cell.", "The values leave out spin–orbit coupling."], "caution": "Some of these results are doubtful; see the notes after them.", "values": {"conductivity_W_per_m_K": 0.95, "conductivity_by_axis_W_per_m_K": {"a": 0.97, "b": 1.1, "c": 0.72}, "principal_conductivities_W_per_m_K": [0.72, 1.0, 1.1], "isotopically_pure_conductivity_W_per_m_K": 0.95, "conductivity_in_100_nm_grains_W_per_m_K": 0.83, "conductivity_by_axis_within_one_100_nm_grain_W_per_m_K": {"a": 0.89, "b": 0.99, "c": 0.59}, "frequency_below_which_heat_is_carried_in_100_nm_grains_cm-1": {"50%": 36, "90%": 112}, "percent_of_heat_by_the_lowest_three_branches_in_100_nm_grains": 58, "lattice_thermal_diffusivity_mm2_per_s": 0.64, "isochoric_heat_capacity_MJ_per_m3_K": 1.47, "heat_carriers": {"median_free_path_nm": 8.6, "median_speed_km_per_s": 1.4, "median_lifetime_ps": 5.7, "percent_of_heat_capacity_that_carries_half_the_heat": 2.2}, "frequency_below_which_heat_is_carried_cm-1": {"50%": 32, "90%": 106}, "percent_of_heat_by_frequency_cm-1": {"0 to 20": 24, "20 to 40": 37, "40 to 60": 13, "60 to 80": 9, "80 to 100": 5, "100 to 120": 5, "120 to 140": 5, "over 140": 2}, "percent_of_heat_by_branch": {"1": 26, "2": 22, "3": 16, "4": 3, "5": 4, "6": 3, "7 to 24": 27}, "modes_that_carry_the_most_heat": [{"branch": 1, "at": "q = (1/11, 0, 0)", "equivalent_wavevectors": 2, "frequency_cm-1": 7, "speed_km_per_s": 2.0, "lifetime_ps": 54, "percent_of_heat": 1.6}, {"branch": 1, "at": "q = (1/11, 1/17, 0)", "equivalent_wavevectors": 4, "frequency_cm-1": 11, "speed_km_per_s": 2.0, "lifetime_ps": 28, "percent_of_heat": 1.3}, {"branch": 3, "at": "q = (0, 0, 1/7)", "equivalent_wavevectors": 2, "frequency_cm-1": 14, "speed_km_per_s": 2.6, "lifetime_ps": 29, "percent_of_heat": 1.3}, {"branch": 2, "at": "q = (0, 1/17, 1/7)", "equivalent_wavevectors": 4, "frequency_cm-1": 11, "speed_km_per_s": 1.5, "lifetime_ps": 47, "percent_of_heat": 1.2}, {"branch": 3, "at": "q = (0, 1/17, 0)", "equivalent_wavevectors": 2, "frequency_cm-1": 14, "speed_km_per_s": 2.9, "lifetime_ps": 22, "percent_of_heat": 1.2}, {"branch": 1, "at": "q = (1/11, 0, −1/7)", "equivalent_wavevectors": 2, "frequency_cm-1": 9, "speed_km_per_s": 2.1, "lifetime_ps": 38, "percent_of_heat": 1.1}, {"branch": 2, "at": "q = (1/11, 0, −1/7)", "equivalent_wavevectors": 2, "frequency_cm-1": 11, "speed_km_per_s": 1.7, "lifetime_ps": 51, "percent_of_heat": 1.1}, {"branch": 3, "at": "q = (0, 1/17, 1/7)", "equivalent_wavevectors": 4, "frequency_cm-1": 23, "speed_km_per_s": 3.1, "lifetime_ps": 9.8, "percent_of_heat": 1.0}], "heat_capacity_weighted_anharmonic_linewidth_percent_of_frequency": 4.2, "cubic_forces_at_classical_thermal_displacements_percent_of_harmonic": 21, "four_phonon_percent_of_heat_carrying_phonons_scattering": 12, "tunnelling_percent_of_conductivity": 14}, "structure": {"cell": {"a": 5.82, "b": 4.111, "c": 9.553, "beta": 107.5}, "sites": [["Sn", "2e", 0.2105, 0.25, 0.402], ["Se", "2e", 0.689, 0.25, 0.3891], ["Se", "2e", 0.7128, 0.25, 0.95], ["Se", "2e", 0.9953, 0.25, 0.8378]], "relaxed_in": "r²SCAN+rVV10", "starting_structure": "a calculated one from the Alexandria database"}, "ground_state": {"method": "r²SCAN+rVV10", "program": "dft", "energy_above_hull_meV_per_atom": 153, "magnetic_order": "none"}, "notes_on_the_results": {"notes": ["The direction of the lowest principal value lies 2° from c.", "In r²SCAN+rVV10 the crystal has no gap, or one of under 0.1 eV. Heat that electrons carry, which is most of a good metal's, is left out, and so is their scattering of phonons. In our test, InAs, InSb and black phosphorus, whose calculated gaps are under 0.1 eV, came within 13% of their measured conductivities. Cu, TiC and θ-TaN came within 15% of the lattice's part in published calculations that have that scattering, but W was 4 times as high. Al was about 2 to 3.5 times as high as published even without it. TiN, HfN, TaC and NbC, which were checked for their high values, were 4 to 9 times as high as published lattice parts.", "The conductivity would be 13% higher without four-phonon scattering, and 2% lower in the relaxation-time approximation.", "Our own correction for the longest sound waves, which phono3py's mesh samples poorly, gives 7% of the conductivity.", "The grains' walls are taken to scatter every phonon. The conductivity in grains includes 0.13 W/(m K) of tunnelling, which was calculated again with the walls' scattering added to the modes' widths. The values by axis within one grain include tunnelling.", "Tunnelling isn't calculated again for the mean values without four-phonon scattering and with one isotope of each element, but is held at 0.13 W/(m K).", "By the fitted force constants, the lowest optical mode at Γ is 38 cm⁻¹, moving the atoms mostly along b, with 80% of its kinetic energy on Se (69% on Se2 and 11% on Se1) and 20% on Sn; and the lowest mode of the waves that double the cell, at q = (0, 0, 1/2), is 16 cm⁻¹, moving the atoms mostly along a, with 55% of its kinetic energy on Sn and 45% on Se (27% on Se1 and 10% on Se2). Under 40 cm⁻¹ the fit can be off by tens of cm⁻¹, and can hide a weak instability. A mode can be low because its atoms are heavy, so these shares needn't show which atom is held most loosely.", "At 300 K its phonons are strongly damped. Heat then also shifts their frequencies, which is left out, and can change the value by a third or more.", "A separate calculation of its harmonic spectrum, by frozen waves, found no imaginary mode at its own wavevectors."]}, "run_times": {"this_property": ["Drawing of randomly displaced supercells: 2 s on 4 vCPUs (AMD EPYC).", "r²SCAN+rVV10 single point, 182 runs: from 18 s (24 atoms, 30 k-points) to 3.6 min (40 atoms, 48 k-points) on 16 vCPUs, summing to 1.7 h.", "phono3py and FourPhonon, phonon Boltzmann transport with three-phonon scattering and randomly sampled four-phonon processes, after a fit of force constants to given forces (8 atoms, 1,309 three-phonon q-points): 5.0 min on 16 vCPUs (AMD EPYC).", "Together these used 29 vCPU-hours."]}}